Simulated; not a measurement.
{"formula": "Pt2SnSb", "space_group": "P-6m2", "property": "Mössbauer parameters", "of": {"nucleus": "119Sn"}, "method": {"name": "r²SCAN", "program": "dft", "known_error": "In our tests its isomer shifts missed 27 measured ones by 0.12 mm/s on average, and its splittings were typically a quarter off, and too large for tin(II)."}, "notes": ["The parameters are for atoms at rest. Velocities are for the γ ray of 23.87 keV. The splitting has the sign of eQVzz, for the excited level's tabulated quadrupole moment Q of −132 mb (Stone, IAEA, INDC(NDS)-0833, 2021).", "The isomer shift is against CaSnO₃ or SnO₂, from the density at the nucleus by a straight line that is fitted to the measured shifts of 27 sites. How well it ranks similar crystals hasn't been tested.", "Spin–orbit coupling is left out, which can move the gradients at and beside Pt, Sn and Sb. In our tests it moved some heavy elements' by next to nothing, and Bi's in Bi₂Se₃ by over half."], "structure": {"cell": {"a": 4.158, "c": 5.487}, "sites": [["Pt", "2g", 0, 0, 0.25], ["Sn", "1c", "1/3", "2/3", 0], ["Sb", "1f", "2/3", "1/3", 0.5]], "relaxed_in": "r²SCAN", "starting_structure": "a calculated one, made by putting other elements into a structure from the Materials Project or the Crystallography Open Database and relaxing it with the learned potential PET-OMat"}, "values": {"sites": {"Sn": {"isomer_shift_mm_per_s": 1.73, "quadrupole_splitting_mm_per_s": -0.5, "Vzz_1e21_V_per_m2": 5.99, "asymmetry": 0, "Vzz_axis": "along c"}}}, "ground_state": {"method": "r²SCAN", "program": "dft", "energy_above_hull_meV_per_atom": 0, "magnetic_order": "none"}, "notes_on_the_results": {"notes": ["By Löwdin's projections, Sn's valence shell holds 1.51 s and 2.58 p electrons, of which the p orbital along the axis of Vzz holds 0.83 electrons, and the two across it 0.88 each on average. These counts move charge from anions to cations, so they compare only between sites with like neighbours, and to about 0.03 electron. In our tests an imbalance of under 0.2 electron followed the gradient poorly. In a few test crystals an s electron was worth about +3.6 mm/s of shift, and a p electron −0.4."]}, "run_times": {"this_property": ["r²SCAN single point with electric field gradients (4 atoms, 15,309 k-points): 22 s on 16 vCPUs (AMD EPYC).", "r²SCAN single point with electric field gradients (4 atoms, 6,000 k-points): 31 s on 4 vCPUs (AMD EPYC).", "r²SCAN single point (4 atoms, 3,072 k-points): 28 s on 4 vCPUs (AMD EPYC).", "Together these used 9.8 vCPU-minutes."]}}